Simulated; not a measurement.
{"film": "amorphous Ga–Zn oxide (Ga:Zn = 2:1)", "defect": "one added H", "method": "Plane-wave PAW DFT in VASP 6.6.1, with the potentials In_d, Ga_d_GW, Zn, O and H, at 450 eV, in a periodic amorphous cell of about 72 metal atoms, made self-consistent at the one k-point (¼, ¼, ¼). Each run begins with a rough one in PBEsol, which in a charged cell gives a BRMIX warning, as it starts from neutral atoms. Every run is a single point at a structure that r²SCAN relaxed in our DFT code, in a cell that a learned potential had quenched. A defect's structure is a minimum from a search about one site. It needn't be the lowest there, nor its charge the stable one. The cell has one defect for about 100 O, and a uniform background cancels any charge. Its O are matched to the perfect film's by the least movement, which also names any vacant site, and a distance from the defect is from the nearest of that site and its H. r²SCAN and LAK are meta-GGAs, and HSE06 is a screened hybrid. A quadrupole coupling, as NMR sees it, is C_Q = eQV_zz/h, where V_zz is the largest principal value in size of the electric field gradient at the nucleus, with the atoms at rest and no spin. η is that tensor's asymmetry, from 0 to 1, and near 1 the sign of C_Q means little. Q is 2.85783 for ²H, −25.58 for ¹⁷O, 772 for ¹¹⁵In, 107 for ⁷¹Ga and 122 for ⁶⁷Zn, in mb (Pyykkö, Mol. Phys. 116, 1328, 2018), the last good to 8%. The cores are frozen, so their polarisation is left out. The atoms described are any H, any hydroxyl's O, the nearest metal to any H on metal and, where electrons are trapped, the nearby metal or pair of metals whose spheres gain most s electrons in r²SCAN. Beside an H, those must also match the metals that hold the electrons in our DFT code. If that leaves no O or no metal, the most changed one is added, which is that within 4 Å whose 1s level the defect moves most, up or down. In, Ga and Zn count as bonded to O within 2.65, 2.35 and 2.5 Å, and to H within 2.45, 2.2 and 2.25, and H to O within 1.3.", "film's_making": "The film is modelled by 8 cubic, periodic and stoichiometric cells of 168 atoms, with no surface and no hydrogen of their own. A learned potential cooled each from a melt, at 10 K/ps from 1,900 to 700 K, at no pressure. r²SCAN relaxed the cells to zero pressure, though a cube keeps a shear stress of about 1 GPa, and aged them: it put a vacancy (neutral, and +2) or a proton at each O, or a hydride beside each metal atom, relaxed, undid that and relaxed again, and kept any form that was over 0.04 eV lower with no O–O or metal–metal bond. A wider search can still find lower ones. A sputtered or ALD film isn't made so, and its structure may differ.", "known_errors": "Against PySCF's r²SCAN with all electrons in 11 small molecules, the gradients at In, Ga and Zn were on average 10 to 12% too small with the usual potentials, and 2 to 4% with semicore ones, which free the next s and p shells. With either they were about 4% too small at O, and 3% too large at H. In four cells of amorphous InGaZnO₄, semicore potentials raised In's by 10%, Ga's by 9% and Zn's by 4%. No value here is corrected for that. In five defects' cells with the usual potentials, a cutoff of 600 eV or four k-points moved an element's in r²SCAN by under 1% on average. No larger cell was tried, and no second code has repeated a film.", "lab_check": "Against seven measured couplings of Zn, Ga and O in crystalline oxides and hydroxides, r²SCAN's median miss was 20%, which misses our bar of 15%, LAK's 20% and HSE06's 18%. r²SCAN's were 20 to 26% too small at three Ga, 43% at the one Zn, and up to 17% too large at three O. With semicore potentials, which we tried afterwards, its median miss was 18%. We found none at In or H, or in a film.", "series": "Quadrupole couplings: added H atoms in amorphous Ga–Zn oxide (Ga:Zn = 2:1)", "cell": {"name": "cell 6, site 108", "atoms_with_no_defect": "Ga48 Zn24 O96", "side_Å": 12.84, "film's_density_g/cm³": 5.08}, "charge": "−1", "hydrogen_is": "a hydroxyl", "atoms_within_4_Å_of_the_defect_or_described_below,_by_their_numbers_in_this_cell,_xyz_in_Å": "H 168: 0.00 0.00 0.00; O 120: 0.56 0.58 -0.55; O 141: -0.46 -0.78 2.04; Ga 43: 0.63 -0.02 -2.33; O 119: -1.01 -0.95 -2.04; Zn 48: 2.14 1.31 0.45; Zn 66: -1.39 0.74 2.64; O 147: -0.28 -3.08 0.12; Ga 15: -1.18 -2.37 1.63; O 108: 1.55 -1.82 -2.03; O 85: -0.01 2.07 2.42; Zn 70: 1.33 -0.94 2.77; O 122: -2.32 1.92 1.14; Ga 42: -2.54 0.11 -2.16; Ga 13: -0.95 -2.75 -1.63; O 145: 2.38 0.64 2.40; O 152: 3.51 0.02 -0.22; O 91: -3.50 -0.12 -0.61; Ga 11: -0.99 3.21 1.40; Ga 9: 3.15 -0.92 -1.70; O 128: -0.22 1.25 -3.51; Zn 63: 1.54 3.38 -0.60; O 105: 2.43 0.38 -2.91; Ga 40: -3.60 1.68 -0.13; O 140: 1.70 -2.84 2.21", "about_this_form": ["In r²SCAN this form's highest filled level lies over the conduction edge or within 0.3 eV of it, so in a larger cell the band may take its electrons.", "Its H is bonded as at charge +1, and metals nearby trap the two further electrons. Except in Ga-rich films with no In, such forms nearly always lie over their site's form at +1 in HSE06, even with the Fermi level at the conduction edge."], "nuclei": [{"nucleus": "²H of atom 168", "is": "a hydroxyl's H", "neighbours_(and_how_many_O_each_metal_has)": "nearest O at 0.969 and 2.23 Å; its O has Ga at 1.88 Å (5 O), Zn at 2.01 Å (3 O)", "C_Q_MHz": {"r²SCAN": 0.288, "LAK": 0.288, "HSE06": 0.289}, "η": {"r²SCAN": 0.06, "LAK": 0.06, "HSE06": 0.06}}, {"nucleus": "¹⁷O of atom 120", "is": "a hydroxyl's O", "neighbours_(and_how_many_O_each_metal_has)": "Ga at 1.88 Å (5 O), Zn at 2.01 Å (3 O); H at 0.969 Å", "from_the_defect_Å": 0.97, "in_the_perfect_film": "Ga at 1.83 Å (4 O), Zn at 1.91 Å (4 O), Zn at 1.98 Å (5 O)", "moved_from_there_Å": 1.15, "in_the_perfect_film_in_r²SCAN": {"C_Q_MHz": 5.31, "η": 0.52}, "C_Q_MHz": {"r²SCAN": -6.96, "LAK": -7.12, "HSE06": -7.05}, "η": {"r²SCAN": 0.78, "LAK": 0.68, "HSE06": 0.8}}, {"nucleus": "⁶⁷Zn of atom 63", "is": "a metal with a share of the trapped electrons", "neighbours": "O at 1.97, 2.09 and 2.22 Å; nearest metal Zn at 2.39 Å", "from_the_defect_Å": 3.76, "in_the_perfect_film": "O at 1.95, 1.98, 2.00, 2.14 and 2.45 Å; nearest metal Ga at 2.81 Å", "moved_from_there_Å": 0.76, "s_electrons_gained_in_r²SCAN": 0.15, "in_the_perfect_film_in_r²SCAN": {"C_Q_MHz": 25.4, "η": 0.72}, "C_Q_MHz": {"r²SCAN": 21.8, "LAK": 22.4, "HSE06": 22.6}, "η": {"r²SCAN": 0.72, "LAK": 0.75, "HSE06": 0.79}}, {"nucleus": "⁶⁷Zn of atom 48", "is": "a metal with a share of the trapped electrons", "neighbours": "O at 2.00, 2.01 and 2.08 Å; nearest metal Zn at 2.39 Å", "from_the_defect_Å": 2.55, "in_the_perfect_film": "O at 1.91, 1.99, 2.03 and 2.18 Å; nearest metal Zn at 2.93 Å", "moved_from_there_Å": 0.78, "s_electrons_gained_in_r²SCAN": 0.1, "in_the_perfect_film_in_r²SCAN": {"C_Q_MHz": 50.5, "η": 0.37}, "C_Q_MHz": {"r²SCAN": -17.0, "LAK": -17.9, "HSE06": -18.7}, "η": {"r²SCAN": 0.59, "LAK": 0.55, "HSE06": 0.53}}], "other_atoms_within_4_Å": {"columns": "the atom (and its neighbours), its distance from the defect in Å, C_Q in MHz in the perfect film in r²SCAN, the same here in r²SCAN, LAK and HSE06, and η here in r²SCAN", "rows": ["O 141 (GaZn2) 2.23 4.13 4.20 3.83 4.36 0.59", "Ga 43 (5 O, was 4 O) 2.41 13.1 14.3 14.4 14.5 0.69", "O 119 (Ga3) 2.47 6.08 5.85 5.46 6.06 0.43", "Zn 66 (4 O) 3.07 -26.8 23.6 23.8 24.1 0.90", "O 147 (Ga3) 3.10 6.67 6.82 6.40 7.04 0.24", "Ga 15 (4 O) 3.11 21.6 -20.4 -20.5 -21.2 0.90", "O 108 (Ga2Zn) 3.13 5.01 3.66 3.37 3.76 0.39", "O 85 (GaZn2, was GaZn3) 3.19 -2.43 4.91 4.63 5.07 0.53", "Zn 70 (4 O) 3.21 19.7 20.7 21.1 21.2 0.48", "O 122 (Ga2Zn) 3.22 3.60 4.55 4.28 4.70 0.71", "Ga 42 (4 O) 3.33 24.1 29.2 29.1 29.9 0.66", "Ga 13 (4 O, was 5 O) 3.33 -6.6 5.2 5.3 5.4 0.92", "O 145 (GaZn3) 3.44 -2.64 -2.37 -2.25 -2.52 0.80", "O 152 (GaZn2) 3.51 5.34 -4.58 -4.29 -4.75 0.55", "O 91 (Ga2Zn) 3.56 5.27 5.22 4.82 5.44 0.67", "Ga 11 (4 O) 3.64 18.1 -16.8 -16.9 -17.7 0.67", "Ga 9 (4 O) 3.70 -20.6 -22.5 -22.5 -23.6 0.99", "O 128 (Ga2Zn) 3.73 5.32 5.40 5.09 5.57 0.44", "O 105 (Ga3) 3.81 5.93 4.72 4.40 4.89 0.46", "Ga 40 (4 O) 3.97 19.5 20.6 20.7 21.0 0.38", "O 140 (Ga2Zn) 3.98 4.98 5.07 4.70 5.26 0.78"]}, "run_times": ["r²SCAN ground state, with core levels and field gradients, in VASP, 2 runs (168 to 169 atoms): 411 to 587 s each on 16 vCPUs (AMD EPYC, Intel Xeon).", "LAK ground state, with core levels and field gradients, in VASP (169 atoms): 657 s on 16 vCPUs (AMD EPYC).", "HSE06 ground state, with core levels and field gradients, in VASP (169 atoms): 3,153 s on 16 vCPUs (Intel Xeon)."]}